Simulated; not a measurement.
{"formula": "Mn3Sn", "space_group": "P6_3/mmc", "property": "relaxed structure and ground state", "method": {"name": "vdW-DF2", "program": "VASP 6.6.1", "in_general": "The crystal is relaxed with density functional theory in VASP, a plane-wave PAW code, using vdW-DF2, a nonlocal van der Waals functional, with spin. DFT starts from a learned potential's guess (PET-MAD or PET-OMat) where that lies near the starting structure, and from the starting structure too where the guess goes far. A few collinear magnetic orders are tried wherever a moment survives, and the relaxation keeps the starting symmetry unless such an order lowers it. All this is at 0 K, for perfectly ordered crystals, without zero-point energy, spin–orbit coupling or a Hubbard U. VASP gives the energies, forces and stresses, and our own optimiser moves the atoms and the cell, with the stress corrected for the finite cutoff.", "caveats": ["This functional's exchange is a GGA's, which makes a magnetic insulator's gap far too narrow, or closes it. In our test rev-vdW-DF2 gave NiCl₂ 1.0 eV, where HSE06 gave 4.2.", "Real crystals have a little extra Mn on the Sn sites. This is the ideal Mn₃Sn."]}, "notes": ["This functional's exchange is a GGA's, which makes a magnetic insulator's gap far too narrow, or closes it. In our test rev-vdW-DF2 gave NiCl₂ 1.0 eV, where HSE06 gave 4.2."], "caution": "Some of these results are doubtful; see the notes after them.", "structure": {"cell": {"a": 5.646, "c": 4.493}, "sites": [["Mn", "6h", 0.8468, 0.6936, 0.25], ["Sn", "2c", "1/3", "2/3", 0.25]], "relaxed_in": "vdW-DF2", "starting_structure": "a measured one from the Crystallography Open Database", "before_relaxation": {"space_group": "P6_3/mmc", "cell": {"a": 5.67, "c": 4.53}, "sites": [["Mn", "6h", 0.833, 0.666, 0.25], ["Sn", "2c", "1/3", "2/3", 0.25]]}}, "values": {"volume_Å3_per_atom": 15.5, "density_g_per_cm3": 7.59, "formation_energy_eV_per_atom": 0.215, "band_gap_eV": 0.0, "magnetic_order": "antiferromagnetic", "net_spin_moment_μB_per_formula_unit": 0.0, "largest_atomic_spin_moment_μB": 2.66}, "measured": ["Measured at an unlisted temperature: a = 5.670 Å and c = 4.530 Å (Transactions of the Metallurgical Society of AIME 242, 1661, 1968; COD 1522909). The relaxed volume is 1.6% smaller. In the measured cell, the relaxed fractional coordinates put every atom within 0.14 Å of its measured place."], "notes_on_the_results": {"notes": ["Relaxed Mn₃Sn: space group P6_3/mmc, 8 atoms in the primitive cell, 15.50 Å³ per atom, 7.59 g/cm³", "Neighbours: Mn has 8 Mn (2 at 2.59, 4 at 2.70 and 2 at 3.05 Å) and 4 Sn (2 at 2.83 and 2 at 2.85 Å) [anticuboctahedron]. Sn has 12 Mn (6 at 2.83 and 6 at 2.85 Å) [anticuboctahedron]. The shortest Sn–Sn distance is 3.96 Å.", "DFT ends in this structure both from the starting structure and from a learned potential's guess.", "Formation energy: 0.215 eV per atom, from antiferromagnetic γ-Mn (space group I4/mmm, not its usual form) and grey Sn (space group Fd-3m).", "Magnetism: undecided, since the lowest states are too close to rank with confidence. One has a net moment of 2.1 μB per formula unit, and the results here are for another, which is antiferromagnetic, with no net moment. Spins are parallel out to 2.59 Å, and opposed in all of the Mn–Mn pairs at 2.70 Å and in 2/3 at 3.05 Å. The moments within atomic spheres, whose radii are about 0.4 of each atom's shortest bond and so grow with it, are Mn ±2.66 and ±2.42 μB.", "This is the lowest state found from 27 collinear starts. On one structure close to the final one, rougher runs with fewer k-points give the states these energies in meV per Mn, by the share of Mn–Mn pairs that are opposed: this order (none at 2.59 Å, all at 2.70 Å and 2/3 at 3.05 Å), −70; 2/3 at 2.59 Å, 2/3 at 2.70 Å and 2/3 at 3.05 Å, −60; none at 2.59 Å, all at 2.70 Å and none at 3.05 Å, −48; none at 2.59 Å, half at 2.70 Å and none at 3.05 Å, −35; parallel (1.9 μB on Mn), 0. With each relaxed and with the full k-points, this state lies 46 meV per Mn below parallel spins. The list leaves out further states, from −6.7 up.", "By our own fit to the orders' energies, the couplings compete. So a non-collinear order, which this search leaves out, is likely to be lower.", "This order shifts atoms by up to 0.04 Å, which is averaged out in the structure above.", "Band gap (vdW-DF2): none, as the valence and conduction bands overlap, by at least 0.12 eV. The density of states at the Fermi level, averaged over about 0.1 eV, is 0.29 per eV per atom."]}, "run_times": {"this_calculation": ["VASP, vdW-DF2 single point, 44 runs (8 atoms): from 70 s (4×4×4 k-mesh, spin-polarised, light settings) to 32 min (360 k-points, spin-polarised) on 16 vCPUs, summing to 2.7 h.", "VASP, vdW-DF2 single point, 25 runs (16 atoms, spin-polarised): from 3.2 min (144 k-points, light settings) to 13 min (216 k-points) on 32 vCPUs, summing to 2.4 h.", "The learned potential PET-OMat, finite-difference Hessian to precondition DFT's relaxation, 15 runs: from 8 s to 12 s (both of those: 8 atoms) on 4 vCPUs, summing to 2.4 min.", "VASP, vdW-DF2 relaxation, 12 runs (8 atoms, spin-polarised): from 5.3 min (189 k-points, 3 steps) to 2.0 h (189 k-points, 7 steps) on 16 vCPUs, summing to 4.2 h.", "VASP, vdW-DF2 relaxation, 4 runs (16 atoms, 80 k-points, spin-polarised): from 31 min (6 steps) to 54 min (9 steps) on 32 vCPUs, summing to 2.9 h.", "VASP, vdW-DF2 single point with band energies (16 atoms, 216 k-points, bands at 455 k-points, spin-polarised): 1.9 h on 32 vCPUs (AMD EPYC).", "Together these used 342 vCPU-hours."]}}